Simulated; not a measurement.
{"formula": "Sc6NiRh", "space_group": "I4/mmm", "property": "relaxed structure and formation energy", "method": {"name": "r²SCAN", "program": "dft", "known_error": "On magnetic metals in our tests, it missed measured formation enthalpies by 0.08 eV per atom and volumes by 2% on average. Its competing phases and elements may have used any of our builds. Put on one zero, their energies agreed within 0.13 meV per atom in nine of ten, but about one magnetic run in fifty ended in another state."}, "notes": ["A learned potential took the relaxation's first steps, and DFT finished it. No distortion of lower symmetry was looked for, except any that an order of spins or orbitals brings, so the crystal may be unstable against one.", "The hull is built from a list of measured and predicted phases of these elements, in the same method. Most of those were relaxed by a learned potential and then loosely by DFT, which in a few left the potential's cell as it was.", "In our tests the cohesive energies of 22 transition metals missed by 0.4 eV per atom on average, and a compound carries its elements' errors in proportion.", "The states at the Fermi level are averaged over about 0.1 eV.", "A label such as Sc1 counts that element's sites, in the structure's order.", "The formation energy is relative to hcp Sc (ferromagnetic in r²SCAN, unlike the real metal; the moments lower that metal by about 40 meV per Sc atom), ferromagnetic fcc Ni and fcc Rh.", "Our list of phases has no other structure of this formula, so none was compared.", "r²SCAN can give a metal moments that are too large, or that the real one lacks, and can choose the wrong order."], "structure": {"cell": {"a": 4.616, "c": 15.544}, "sites": [["Sc", "4e", 0, 0, 0.2496], ["Sc", "8g", 0, 0.5, 0.098], ["Ni", "2a", 0, 0, 0], ["Rh", "2b", 0, 0, 0.5]], "relaxed_in": "r²SCAN", "before_relaxation": {"source": "a calculated one from the Alexandria database", "space_group": "I4/mmm", "cell": {"a": 4.61, "c": 15.657}, "sites": [["Sc", "4e", 0, 0, 0.2505], ["Sc", "8g", 0, 0.5, 0.0984], ["Ni", "2a", 0, 0, 0], ["Rh", "2b", 0, 0, 0.5]]}}, "values": {"formation_energy_eV_per_atom": -0.339, "energy_above_hull_meV_per_atom": 72, "cohesive_energy_eV_per_atom": 4.62, "band_gap_eV": 0.0, "states_at_fermi_level_per_eV_per_atom": 0.75, "unenhanced_sommerfeld_coefficient_mJ_per_K2_per_mol_of_atoms": 1.76, "density_g_per_cm3": 4.32, "volume_Å3_per_atom": 20.7, "magnetic_order": "ferromagnetic", "kind_of_order_is_decided_in_this_method": true, "net_moment_μB_per_formula_unit": 3.97, "dimensions_of_bonding": 3, "is_polar": false, "nearest_neighbours_Å": {"Sc–Ni": 2.77, "Sc–Rh": 2.77, "Sc–Sc": 3.05}, "neighbours": {"Sc1": "12 Sc (4 at 3.26, 4 at 3.30 and 4 at 3.31 Å) [cuboctahedron]", "Sc2": "2 Ni at 2.77 Å, 2 Rh at 2.77 Å and 9 Sc at 3.05 to 3.31 Å", "Ni": "8 Sc at 2.77 Å [cube]", "Rh": "8 Sc at 2.77 Å [cube]"}, "shortest_distances_of_other_pairs_Å": {"Ni–Rh": 3.26}, "lowest_mixture_of_other_formulas": [{"formula": "Sc8Ni2Rh", "space_group": "C2/m", "share_of_atoms": 0.688, "formation_energy_eV_per_atom": -0.394, "structure_is_from": "Alexandria"}, {"formula": "Sc11Rh4", "space_group": "Fm-3m", "share_of_atoms": 0.234, "formation_energy_eV_per_atom": -0.601, "structure_is_by_analogy": true}, {"formula": "Sc", "share_of_atoms": 0.078}], "energy_above_that_mixture_meV_per_atom": 72}, "run_times": {"relaxation_and_ground_state": ["The learned potential PET-OMat, first guess at the structure, which DFT may not use (8 atoms): 11 s on 4 vCPUs (Intel Xeon).", "r²SCAN single point, 11 runs: from 8 s (8 atoms, 243 k-points, light settings) to 66 s (16 atoms, 128 k-points, spin-polarised, light settings) on 4 vCPUs (AMD EPYC), summing to 4.4 min.", "r²SCAN single point, 8 runs (spin-polarised): from 24 s (16 atoms, 144 k-points, light settings) to 2.6 min (32 atoms, 108 k-points, light settings) on 16 vCPUs (AMD EPYC), summing to 8.2 min.", "r²SCAN relaxation, 4 runs (spin-polarised): from 14 s (8 atoms, 243 k-points, 5 steps) to 3.4 min (32 atoms, 72 k-points, 6 steps) on 16 vCPUs (AMD EPYC), summing to 4.7 min.", "r²SCAN single point, 2 runs (16 atoms, 128 k-points, spin-polarised, light settings): 65 to 90 s each on 4 vCPUs (AMD EPYC).", "r²SCAN single point with band energies (8 atoms, 576 k-points, bands at 128 k-points, spin-polarised): 13 s on 16 vCPUs (AMD EPYC).", "Together these used 4.0 vCPU-hours."]}}